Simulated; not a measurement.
{"formula": "Mo3CrGa2C2", "space_group": "P3m1", "property": "plasma frequency and Fermi velocity", "method": {"name": "r²SCAN", "program": "The DFT code and BoltzTraP2 26.3.1", "known_error": "In our tests on 28 metals, its plasma frequencies missed the measured ones by 13% in the median and were mostly too high, most of all in the magnets Fe and FeSn, at 1.7 and 2.6 times the measured."}, "notes": ["BoltzTraP2 interpolated the bands from 236 irreducible k-points. The sums over the Fermi surface are at 300 K, without spin–orbit coupling. The plasma frequency is Drude's, unscreened. All electrons are taken to have one mean free path λ, which isn't calculated. Correlations that make electrons heavier are left out.", "These are the figures of the magnetic order that is given, and can change much with that order.", "The remaining notes are on the crystal's structure and ground state.", "r²SCAN puts the magnetic metals Cr, Fe and Co too low in energy beside many of their compounds, so one that has been made can seem unstable, most of all where that element is among its competing phases.", "r²SCAN can give a metal moments that are too large, or that the real one lacks, and can choose the wrong order."], "caution": "The crystal's structure or ground state is in some doubt; see the notes after the results.", "structure": {"cell": {"a": 3.029, "c": 13.014}, "sites": [["Mo", "1a", 0, 0, 0], ["Mo", "1a", 0, 0, 0.3229], ["Mo", "1b", "1/3", "2/3", 0.505], ["Cr", "1b", "1/3", "2/3", 0.83], ["Ga", "1a", 0, 0, 0.6688], ["Ga", "1b", "1/3", "2/3", 0.1615], ["C", "1c", "2/3", "1/3", 0.4145], ["C", "1c", "2/3", "1/3", 0.906]], "relaxed_in": "r²SCAN", "starting_structure": "a calculated one from the Open Quantum Materials Database"}, "values": {"plasma_frequency_eV": 3.74, "rms_fermi_velocity_1e5_m_per_s": 4.11, "resistivity_times_mean_free_path_1e-16_ohm_m2": 15.6, "lowest_plasma_frequency_eV": 1.43, "highest_plasma_frequency_eV": 4.47, "resistivity_times_mean_free_path_along_best_axis_1e-16_ohm_m2": 11.2, "resistivity_times_mean_free_path_along_worst_axis_1e-16_ohm_m2": 77.2, "spin_polarisation_of_current_percent": -14}, "ground_state": {"method": "r²SCAN", "program": "dft", "energy_above_hull_meV_per_atom": 23, "magnetic_order": "ferromagnetic", "kind_of_order_is_decided_in_this_method": false}, "notes_on_the_results": {"notes": ["The plasma frequency is 4.47 eV in the ab plane and 1.43 along c, with a root mean square of 3.74.", "The resistivity times λ is 11.2 × 10⁻¹⁶ Ω m² in the ab plane and 77.2 along c, with a harmonic mean of 15.6.", "The mean plasma frequency is 2.46 eV for the majority spin and 2.82 eV for the minority spin, which add in squares. In these sums the two spins have 0.18 and 0.23 states per eV and atom, with root-mean-square velocities of 4.06 and 4.14 × 10⁵ m/s. With one relaxation time, the current's spin polarisation is 14%, in favour of the minority spin.", "The remaining notes are on the crystal's structure and ground state.", "The magnetic order is undecided, since the lowest states are too close to rank with confidence."]}, "run_times": {"this_property": ["r²SCAN single point with band energies, 3 runs (8 atoms, 1,024 k-points, spin-polarised): from 15 s (bands at 100 k-points) to 28 s (bands at 320 k-points) on 16 vCPUs (AMD EPYC), summing to 63 s.", "BoltzTraP2, band interpolation and Boltzmann transport, 2 runs (8 atoms, 9 bands): 10 s (236 irreducible k-points) and 11 s (100 irreducible k-points) on 4 vCPUs (AMD EPYC).", "Together these used 18 vCPU-minutes."]}}